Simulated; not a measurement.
{"formula": "Cs2Cu3ZrF12", "space_group": "R-3m", "property": "surface energy and band edges", "of": {"face": "(0 1 -1 8)", "terminations": ["3 F, with 2 F at 0.29 Å, 2 Cu at 0.46 Å and 3 F at 0.91 Å beneath it as cut", "2 F, with CsF at 0.96 Å beneath it as cut"]}, "method": {"name": "r²SCAN on a slab", "program": "dft"}, "notes": ["The cut isn't flat, but goes round some atoms.", "The cut breaks 14.1 Cs–F (3.12 to 3.60 Å) and 7.8 Cu–F (1.89 to 2.35 Å) bonds per nm², for the two new faces together.", "The slab's two sides differ, so its energy and stress are their means, and any pair of numbers is in the order of the terminations.", "The slab is bare and stoichiometric. A learned potential (PET-OMat) chose its cut.", "The remaining notes are on the crystal's structure and ground state.", "r²SCAN can choose the wrong magnetic order, or give one to a crystal that really has none."], "caution": "Some of these results are doubtful; see the notes after them.", "values": {"mean_surface_energy_J_per_m2": null, "ionisation_energy_eV": null, "electron_affinity_eV": null}, "structure": {"cell": {"a": 7.138, "c": 20.57}, "sites": [["Cs", "6c", 0, 0, 0.396], ["Cu", "9d", 0.5, 0, 0.5], ["Zr", "3a", 0, 0, 0], ["F", "18h", 0.1299, 0.8701, 0.18], ["F", "18h", 0.1357, 0.8643, 0.9457]], "relaxed_in": "r²SCAN", "starting_structure": "a measured one from the Crystallography Open Database", "slab": {"atoms": 144, "thickness_A": 19.0, "surface_cell": {"a": 7.14, "b": 17.84, "gamma": 89.9}}}, "ground_state": {"method": "r²SCAN", "program": "dft", "energy_above_hull_meV_per_atom": 3, "magnetic_order": "ferrimagnetic", "kind_of_order_is_decided_in_this_method": false}, "notes_on_the_results": {"notes": ["As cut, the slab has an electric field inside, from a polar cut or from charge that passes between its sides, and it wasn't relaxed. Another termination of this face needn't have one. Such a field tilts a slab's levels, and makes its energy depend on its thickness. So its figures are unreliable, and none is given as a value.", "The remaining notes are on the crystal's structure and ground state.", "The magnetic order is undecided, since the lowest states are too close to rank with confidence.", "The gap depends on the order: in r²SCAN and on the same k-points, another state, with opposed spins and no net moment, has a gap that is 0.17 eV wider.", "A non-collinear magnetic order, of which none was calculated, is likely to be lower.", "In its magnetic order, a distortion shifts atoms by up to 0.02 Å, which is averaged out in the structure that is given.", "Without a U, the gap in r²SCAN of a compound with moments on an open d shell can be several times too narrow."], "on_the_method": {"known_error": "None applies, since it gives no value."}}, "run_times": {"this_property": ["The learned potential PET-OMat, first guess at the structure, which DFT may not use (18 atoms): 12 s on 4 vCPUs (Intel Xeon).", "The learned potential PET-OMat, screening and relaxations of candidate slabs, 3 runs (at most 96 atoms): from 2.3 min (1 face) to 8.6 min (12 faces) on 16 vCPUs, summing to 13 min.", "r²SCAN single point, 13 runs (spin-polarised): from 26 s (18 atoms, 66 k-points) to 27 min (90 atoms, 40 k-points, cell with vacuum) on 16 vCPUs (Intel Xeon), summing to 79 min.", "r²SCAN single point, 2 runs (18 atoms, spin-polarised): 52 s (36 k-points) and 58 s (48 k-points) on 4 vCPUs (Intel Xeon).", "r²SCAN single point (144 atoms, 32 k-points, spin-polarised, cell with vacuum): 33 min on 32 vCPUs (Intel Xeon).", "r²SCAN relaxation in a fixed cell, 2 runs (spin-polarised, cell with vacuum, 5 steps): 1.7 min (36 atoms, 9 k-points) and 2.5 min (54 atoms, 16 k-points) on 16 vCPUs (Intel Xeon).", "r²SCAN single point with band energies (54 atoms, 16 k-points, bands at 13 k-points, spin-polarised, cell with vacuum): 3.4 min on 16 vCPUs (Intel Xeon).", "r²SCAN single point with band energies (18 atoms, 3×3×3 k-mesh, bands at 1 k-point, spin-polarised): 34 s on 4 vCPUs (Intel Xeon).", "HSE06 single point with band energies (18 atoms, 3×3×3 k-mesh, bands at 3 k-points, spin-polarised): 95 s on 16 vCPUs (Intel Xeon).", "HSE06 single point (36 atoms, 9 k-points, spin-polarised, cell with vacuum): 3.8 min on 16 vCPUs (Intel Xeon).", "Together these used 46 vCPU-hours.", "These runs were for 4 cuts of its faces together."]}}